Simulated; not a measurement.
{"formula": "NiRhP", "space_group": "P4/nmm", "property": "phonon spectrum", "method": {"name": "harmonic phonons by finite displacements in r²SCAN", "program": "The DFT code for the forces and phonopy 4.13 for the interpolation, with our own scripts for the force constants and sums", "known_error": "In our tests on crystals that r²SCAN makes metals without moments, the entropy at 298 K was typically 2% from the measured one and at worst 13% too low (13 crystals), the highest optical frequency at Γ, without any longitudinal shift, typically 4% and at worst 14% (14), and the zone's boundary wasn't tested."}, "notes": ["The force constants are from frozen waves at 12 distinct wavevectors, on a superlattice that is at least 11 Å across.", "The electrons are smeared by 0.15 eV, which weakens any anomaly that comes from the Fermi surface.", "The sums over the modes are given whether or not the crystal survives to each temperature, and leave out anharmonicity, thermal expansion and the electrons' part.", "The k-points can move a metal's low modes far: in our tests a denser mesh raised one by half in one metal, and made a large imaginary one real in another.", "An instability that the Fermi surface causes between the calculated wavevectors could be missed, as could a weak one to a uniform strain.", "The Debye temperature is that of a Debye spectrum with the same mean frequency, and can lie far from the usual one, which rests on the sound waves.", "The dispersion's lines are in the reciprocal axes of the conventional cell, and run from Γ up to the wave that doubles the primitive cell. A point with * is interpolated, which is least sure for the lowest branches, and can make a real mode imaginary."], "structure": {"origin_choice": 2, "cell": {"a": 3.491, "c": 5.833}, "sites": [["Ni", "2a", 0.75, 0.25, 0], ["Rh", "2c", 0.25, 0.25, 0.3682], ["P", "2c", 0.25, 0.25, 0.753]], "relaxed_in": "r²SCAN", "starting_structure": "a calculated one from the Materials Project"}, "values": {"has_imaginary_modes": false, "highest_frequency_cm-1": 479, "optical_frequencies_at_gamma_cm-1": [93, 93, 161, 161, 173, 217, 229, 229, 234, 274, 274, 338, 338, 410, 475], "frequencies_at_zone_boundary_cm-1": {"Z": [44, 44, 87, 87, 158, 164, 164, 180, 186, 188, 188, 227, 290, 290, 333, 333, 457, 476], "M": [85, 85, 156, 156, 157, 157, 173, 173, 175, 175, 302, 302, 309, 309, 333, 333, 431, 431], "R": [106, 106, 132, 132, 162, 162, 186, 186, 199, 199, 259, 259, 304, 304, 352, 352, 443, 443], "A": [112, 112, 125, 125, 154, 154, 174, 174, 196, 196, 312, 312, 313, 313, 315, 315, 422, 422], "X": [124, 124, 124, 124, 148, 148, 190, 190, 219, 219, 248, 248, 302, 302, 361, 361, 427, 427]}, "dispersion_cm-1": {"(ζ, 0, 0)": {"ζ = 0": [0, 0, 0, 93, 93, 161, 161, 173, 217, 229, 229, 234, 274, 274, 338, 338, 410, 475], "ζ = 1/8*": [36, 39, 61, 105, 116, 159, 161, 175, 216, 223, 227, 254, 278, 301, 334, 334, 411, 469], "ζ = 1/4": [73, 73, 95, 133, 152, 159, 160, 176, 215, 221, 222, 276, 285, 325, 330, 349, 414, 455], "ζ = 3/8*": [101, 106, 114, 141, 150, 164, 165, 201, 209, 223, 223, 272, 294, 314, 341, 371, 419, 440], "ζ = 1/2": [124, 124, 124, 124, 148, 148, 190, 190, 219, 219, 248, 248, 302, 302, 361, 361, 427, 427]}, "(ζ, ζ, 0)": {"ζ = 0": [0, 0, 0, 93, 93, 161, 161, 173, 217, 229, 229, 234, 274, 274, 338, 338, 410, 475], "ζ = 1/8*": [43, 51, 86, 93, 148, 154, 164, 178, 214, 216, 241, 257, 282, 317, 324, 338, 412, 464], "ζ = 1/4": [64, 99, 107, 132, 135, 167, 180, 196, 208, 234, 237, 276, 288, 306, 340, 356, 419, 444], "ζ = 3/8*": [77, 103, 134, 143, 158, 163, 172, 187, 190, 194, 287, 288, 296, 321, 329, 346, 427, 432], "ζ = 1/2": [85, 85, 156, 156, 157, 157, 173, 173, 175, 175, 302, 302, 309, 309, 333, 333, 431, 431]}, "(0, 0, ζ)": {"ζ = 0": [0, 0, 0, 93, 93, 161, 161, 173, 217, 229, 229, 234, 274, 274, 338, 338, 410, 475], "ζ = 1/8*": [20, 20, 50, 91, 91, 161, 161, 174, 217, 223, 223, 232, 278, 278, 337, 337, 416, 476], "ζ = 1/4*": [36, 36, 86, 86, 96, 162, 162, 176, 208, 208, 214, 227, 284, 284, 336, 336, 431, 479], "ζ = 3/8*": [43, 43, 85, 85, 135, 163, 163, 179, 194, 194, 200, 226, 289, 289, 334, 334, 448, 478], "ζ = 1/2": [44, 44, 87, 87, 158, 164, 164, 180, 186, 188, 188, 227, 290, 290, 333, 333, 457, 476]}}, "density_of_states": {"bin_width_cm-1": 25, "percent_of_modes": [0, 1, 2, 5, 9, 9, 10, 12, 8, 3, 4, 6, 8, 9, 2, 0, 2, 8, 2, 0]}, "mean_frequency_cm-1": 233, "mean_frequency_by_element_cm-1": {"Ni": 224, "Rh": 152, "P": 322}, "debye_temperature_of_the_mean_frequency_K": 446, "widest_gap_cm-1": 39, "branch_groups": [{"branches": 16, "range_cm-1": [0, 371], "kinetic_energy_percent": {"Ni": 37, "Rh": 37, "P": 26}}, {"branches": 2, "range_cm-1": [410, 479], "kinetic_energy_percent": {"P": 89}}], "zero_point_energy_meV_per_atom": 43.3, "vibrational_free_energy_meV_per_atom": {"50 K": 43, "100 K": 41, "200 K": 28, "298 K": 5, "600 K": -106, "1000 K": -311}, "vibrational_entropy_J_per_K_mol_atoms": {"50 K": 1.7, "100 K": 7.1, "200 K": 18.1, "298 K": 26.4, "600 K": 42.8, "1000 K": 55.3}, "isochoric_heat_capacity_J_per_K_mol_atoms": {"50 K": 4.2, "100 K": 11.8, "200 K": 19.5, "298 K": 22.1, "600 K": 24.2, "1000 K": 24.7}, "isochoric_specific_heat_at_298_K_J_per_g_K": 0.345, "mean_on_site_force_constant_N_per_m": {"Ni": 196, "Rh": 164, "P": 207}, "rms_displacement_along_one_axis_at_298_K_Å": {"Ni": 0.067, "Rh": 0.072, "P": 0.066}, "rms_displacement_along_one_axis_at_0_K_Å": {"Ni": 0.039, "Rh": 0.036, "P": 0.044}, "rms_displacement_by_axis_at_298_K_Å": {"Ni": {"c": 0.073, "perpendicular to c": 0.063}, "Rh": {"c": 0.058, "perpendicular to c": 0.078}, "P": {"c": 0.056, "perpendicular to c": 0.07}}}, "ground_state": {"method": "r²SCAN", "program": "dft", "energy_above_hull_meV_per_atom": 0, "magnetic_order": "none"}, "notes_on_the_results": {"notes": ["The zone's boundary is listed only where a wave doubles the cell. The softest mode there has 98% of its kinetic energy on Rh, and moves the atoms mostly perpendicular to c. Rh moves furthest."]}, "run_times": {"this_property": ["r²SCAN single point (6 atoms, 1,536 k-points): 20 s on 4 vCPUs (AMD EPYC).", "r²SCAN single point, 37 runs: from 19 s (6 atoms, 1,536 k-points) to 97 s (24 atoms, 384 k-points) on 16 vCPUs (AMD EPYC), summing to 34 min.", "phonopy, phonon spectrum and thermal properties from given force constants (6 atoms): 3 s on 4 vCPUs (Intel Xeon).", "phonopy, phonon density of states from given force constants (6 atoms): 2 s on 4 vCPUs (Intel Xeon).", "phonopy, phonon dispersion from given force constants (6 atoms): 1 s on 4 vCPUs (Intel Xeon).", "Together these used 9.0 vCPU-hours."]}}